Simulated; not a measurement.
{"film": "amorphous In–Ga–Zn oxide (In:Ga:Zn = 1:2:1)", "defect": "one added H", "method": "Plane-wave PAW DFT in VASP 6.6.1, with the potentials In_d, Ga_d_GW, Zn, O and H, at 450 eV, in a periodic amorphous cell of about 72 metal atoms, made self-consistent at the one k-point (¼, ¼, ¼). Each run begins with a rough one in PBEsol, which in a charged cell gives a BRMIX warning, as it starts from neutral atoms. Every run is a single point at a structure that r²SCAN relaxed in our DFT code, in a cell that a learned potential had quenched. A defect's structure is a minimum from a search about one site. It needn't be the lowest there, nor its charge the stable one. The cell has one defect for about 100 O, and a uniform background cancels any charge. Its O are matched to the perfect film's by the least movement, which also names any vacant site, and a distance from the defect is from the nearest of that site and its H. r²SCAN and LAK are meta-GGAs, and HSE06 is a screened hybrid. A shift is a core electron's binding energy, as XPS sees it, less its element's mean in the perfect cell. An initial-state shift has no hole, and is that of the depth of r²SCAN's 1s level, for the metals too. A shift with the hole comes from the cost in total energy of taking an electron from one atom's O 1s, In 3d, Ga 2p or Zn 2p shell and out of the cell, while the valence electrons relax, without spin, and the atoms and the other core electrons are held. That cost less the 1s level's depth is set against its mean over eight O, or two atoms of that metal, drawn at random from the perfect cell, and the difference is added to the initial-state shift. A defect's cell is aligned with the perfect one on the levels of the half of the atoms that lie furthest from the defect. The atoms described are any hydroxyl's O, the nearest metal to any H on metal and, where electrons are trapped, the nearby metal or pair of metals whose spheres gain most s electrons in r²SCAN. Beside an H, those must also match the metals that hold the electrons in our DFT code. If that leaves no O or no metal, the most changed one is added, which is that within 4 Å whose 1s level the defect moves most, up or down. In, Ga and Zn count as bonded to O within 2.65, 2.35 and 2.5 Å, and to H within 2.45, 2.2 and 2.25, and H to O within 1.3.", "film's_making": "The film is modelled by 8 cubic, periodic and stoichiometric cells of 171 atoms, with no surface and no hydrogen of their own. A learned potential cooled each from a melt, at 10 K/ps from 1,900 to 700 K, at no pressure. r²SCAN relaxed the cells to zero pressure, though a cube keeps a shear stress of about 1 GPa, and aged them: it put a vacancy (neutral, and +2) or a proton at each O, or a hydride beside each metal atom, relaxed, undid that and relaxed again, and kept any form that was over 0.04 eV lower with no O–O or metal–metal bond. A wider search can still find lower ones. A sputtered or ALD film isn't made so, and its structure may differ.", "known_errors": "An initial-state shift can have the wrong sign beside a defect: in our first 450 or so defects, r²SCAN's hole added 0.4 to 1.0 eV at a hydroxyl, and took 0.3 to 1.0 eV from a metal with trapped electrons, 0.2 ± 0.1 from a hydride's metal and 0.1 ± 0.2 from an O beside a vacancy. Beside a charged defect that was alone, with no free carriers, the shifts would be roughly 0.2 eV higher for each positive charge and lower for each negative one, which can be 100% of them, and that isn't added. The few drawn atoms leave the zero of the shifts with a hole unsure by about 0.04 eV, or 8% of a shift of 0.5 eV. In five defects' cells, a cutoff of 600 eV or four k-points moved r²SCAN's shifts by at most 0.01 eV, or 2% of their mean size. Between gases, such shifts were within about 5% of those of PySCF with all electrons, though each metal had only two or three gases. No larger cell was tried, and no second code has repeated a film.", "lab_check": "Against hydroxyls' measured O 1s shifts in eight crystalline hydroxides and oxyhydroxides, r²SCAN's were 14% (0.16 eV) off on average, mostly too small, which passes our bar of 25%. LAK's and HSE06's were 12% off. In amorphous InGaZnO₄, ZnGa₂O₄ and ZnAl₂O₄, seven separations of O 1s from a metal's line, less the same in that metal's own oxide, were 92% (0.23 eV) off in r²SCAN, which misses that bar, though the sources themselves scatter by 0.1 to 0.3 eV. The shifts of metal–metal bonds in GaSe and InSe had the right sign and were 33% too small, but are too few for a test. No shift at a vacancy or a hydride was checked.", "series": "XPS shifts: added H atoms in amorphous In–Ga–Zn oxide (In:Ga:Zn = 1:2:1)", "cell": {"name": "cell 8, site 164", "atoms_with_no_defect": "In18 Ga36 Zn18 O99", "side_Å": 12.93, "film's_density_g/cm³": 5.66}, "charge": "−1", "hydrogen_is": "H on metal", "atoms_within_4_Å_of_the_defect_or_described_below,_by_their_numbers_in_this_cell,_xyz_in_Å": "H 171: 0.00 0.00 0.00; Zn 64: -0.66 -1.15 0.90; Zn 71: 0.29 0.22 -1.73; O 84: 1.04 1.99 -1.34; O 121: 1.56 -1.37 -1.90; Zn 68: 2.25 1.80 0.09; O 107: -2.36 0.17 1.72; O 170: -2.34 -1.58 -0.97; O 164: -0.15 -2.99 0.15; O 129: -0.34 -1.39 2.80; O 78: -1.21 0.32 -2.91; O 152: 1.73 1.97 1.94; In 13: -2.20 2.26 1.10; Ga 50: 1.18 -3.05 -1.14; O 83: -1.89 2.79 -0.85; Zn 67: -3.47 -0.30 0.06; Ga 33: -1.05 0.21 3.36; O 168: 3.52 0.37 0.20; Ga 24: -2.06 -1.26 -2.80; O 112: -1.03 2.13 2.86; Ga 39: -0.16 3.57 -1.25; Ga 31: 3.52 -1.24 -0.67; O 163: 2.70 -2.79 -0.09; Ga 19: -2.10 -3.36 -0.27; O 149: -0.19 3.90 0.85", "about_this_form": ["The perfect film here is a lower form of the cell, to which the search for this defect led, though the drawn atoms are the first form's.", "This form came from a search for H on metal, which usually isn't the lowest at this charge: in r²SCAN a hydroxyl beside a metal–metal bond is often lower.", "The film doesn't go back once this defect is undone, so its changes include a lasting rearrangement."], "atoms": [{"line": "O 1s of atom 84", "is": "the most changed O within 4 Å", "neighbours_(and_how_many_O_each_metal_has)": "Zn at 1.88 Å (4 O), Zn at 1.96 Å (3 O), Ga at 1.98 Å (6 O), Zn at 2.09 Å (4 O)", "from_the_defect_Å": 2.62, "in_the_perfect_film": "Zn at 1.86 Å (4 O), Zn at 1.90 Å (4 O), Ga at 1.91 Å (6 O)", "moved_from_there_Å": 0.49, "initial-state_shift_in_r²SCAN_eV": -0.15, "of_which_the_change_from_the_perfect_film_eV": 0.48, "shift_with_the_hole_eV": {"r²SCAN": -0.21, "LAK": -0.27, "HSE06": -0.25}}, {"line": "Zn 2p of atom 64", "is": "the nearest metal to an H on metal", "neighbours": "O at 1.93, 2.05 and 2.31 Å; H at 1.60 Å; nearest metal Ga at 2.83 Å", "from_the_defect_Å": 1.6, "in_the_perfect_film": "O at 1.95, 2.01, 2.05, 2.11 and 2.32 Å; nearest metal Ga at 2.65 Å", "moved_from_there_Å": 0.53, "initial-state_shift_in_r²SCAN_eV": 0.62, "of_which_the_change_from_the_perfect_film_eV": 0.21, "shift_with_the_hole_eV": {"r²SCAN": 0.46, "LAK": 0.48, "HSE06": 0.44}}], "other_atoms_within_4_Å": {"columns": "the atom (and its neighbours), its distance from the defect in Å, its initial-state shift in r²SCAN, and the change in that from the perfect film, in eV", "rows": ["Zn 71 (3 O and 1 H, was 4 O) 1.77 0.15 0.52", "O 121 (InGa2Zn) 2.82 0.46 -0.12", "Zn 68 (4 O) 2.88 -0.33 0.16", "O 107 (InGaZn3) 2.93 0.00 -0.23", "O 170 (Ga2Zn, was Ga2Zn2) 2.98 0.29 -0.23", "O 164 (Ga2Zn2) 3.00 0.75 -0.10", "O 129 (GaZn2) 3.14 -0.30 -0.10", "O 78 (InGaZn) 3.16 -0.57 0.05", "O 152 (InGaZn) 3.26 -0.18 0.06", "In 13 (6 O) 3.34 0.23 0.00", "Ga 50 (4 O) 3.46 0.46 -0.06", "O 83 (In2Ga) 3.48 -0.69 0.17", "Zn 67 (4 O) 3.48 0.25 -0.09", "Ga 33 (5 O) 3.52 -0.07 -0.05", "O 168 (Ga2Zn) 3.55 0.03 -0.03", "Ga 24 (4 O) 3.70 -0.32 -0.04", "O 112 (In2Ga2) 3.71 0.20 -0.03", "Ga 39 (6 O) 3.78 -0.30 0.22", "Ga 31 (5 O) 3.79 0.40 -0.01", "O 163 (InGa2) 3.88 0.18 0.06", "Ga 19 (5 O) 3.97 -0.15 -0.21", "O 149 (InGa3) 4.00 0.35 0.02"]}, "initial-state_shifts_in_r²SCAN_of_the_cell's_99_O": {"mean_change_from_the_perfect_film_of_the_13_within_4_Å_eV": 0.0, "greatest_eV": {"here": 0.75, "at_the_same_sites_in_the_perfect_film": 0.84}, "number_over_+0.8_eV": {"here": 0, "at_the_same_sites_in_the_perfect_film": 1}}, "rough_addition_to_the_shifts_beside_the_defect_if_it_were_alone,_with_no_background_or_free_carriers,_as_a_point_charge_in_the_film's_calculated_static_permittivity_eV": -0.21, "mean_seconds_for_one_hole_on_16_vCPUs,_with_the_last_two_starting_from_r²SCAN's_orbitals": {"the start in PBEsol": 273, "r²SCAN": 482, "LAK": 501, "HSE06": 2724}, "run_times": ["r²SCAN ground state, with core levels and field gradients, in VASP, 2 runs (171 to 172 atoms): 601 to 1,100 s each on 16 vCPUs (AMD EPYC, Intel Xeon).", "single points with a core hole in r²SCAN, then LAK, then HSE06, in VASP, 2 runs (172 atoms): 3,824 to 4,138 s each on 16 vCPUs (AMD EPYC, Intel Xeon).", "LAK ground state, with core levels and field gradients, in VASP (172 atoms): 904 s on 16 vCPUs (Intel Xeon).", "HSE06 ground state, with core levels and field gradients, in VASP (172 atoms): 2,875 s on 16 vCPUs (Intel Xeon)."]}